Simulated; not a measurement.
{"material": "amorphous Si₆₇B₃₃ oxynitride with 14% N", "family": "silicate glasses and oxynitrides", "design": {"base": "Si", "second": "B", "second_percent": 33, "third": null, "third_percent": 0, "fourth": null, "fourth_percent": 0, "nitrogen": 14}, "nominal_atomic_percent": {"B": 12.15, "N": 8.84, "O": 54.32, "Si": 24.68}, "method": "One cell of this glass, which learned potentials quenched from the melt and DFT then relaxed. One cell's values scatter about the glass's. Springs kept the hot anions from pairing. So fast a quench leaves more disorder than a real glass has, and the composition may really crystallise or unmix. VASP then calculated the cells in r²SCAN+rVV10 at one k-point, without spin. A cell counts as relaxed if no force is over 0.15 eV/Å. A learned potential proposes how the ions follow a strain or a field, and directions in which it slides are pinned. That can leave one cell's modulus a fifth too high. The moduli are Voigt's averages, an upper bound. Neighbours are counted within 1.32 times the cation's usual distance to its three nearest anions, and their means are over the cations. The mean bond length averages each kind of bond's median. The formation energy is from the elements' crystals and molecules, whose runs had their own cutoff and k-meshes, with no correction. The electrons' responses are plain r²SCAN's. The spectrum is of independent electrons on a finer mesh, with the empty bands raised by HSE06's shift. Tauc's line is fitted where α is 30,000 to 200,000 per cm, and no gap is given where it ends well below the cells' lowest transitions. The index is at 633 nm, from ε∞ in a finite field, with that spectrum's dispersion.", "check_against_measurements": {"summary": "Against measurements on dense films and bulk glasses of oxides and oxynitrides, this method's mean error, and its root-mean-square error in a change, were: density 1% low and 5% (45 cases); Young's modulus 18% low and 21% (29 cases); index 1% high and 3% (34 cases); dielectric constant κ 3% low and 37% (76 cases); Tauc gap 13% low and 23% (31 cases, and 1 with no value). Over amorphous materials of all sorts, they were 1% high and 2% for 50 bond lengths, and 1% high and 13% for 53 coordination numbers. No formation energy or thermal conductivity was compared.", "properties": {"density": {"bar": "met", "least_change_taken_as_resolved": "12%"}, "Young's modulus": {"bar": "missed, with an error in a change of 21% (23% among films), against a bar of 11% and 64% for predicting no change", "least_change_taken_as_resolved": "26%"}, "refractive index": {"bar": "missed, with an error in a change of 4.1% among films, against a bar of 3.5% and 19% for predicting no change", "least_change_taken_as_resolved": "7%"}, "dielectric constant κ": {"bar": "missed, with an error in a change of 37% (45% among films), against a bar of 15% and 90% for predicting no change", "least_change_taken_as_resolved": "57%"}, "Tauc gap": {"bar": "missed, with an error in a change of 23%, against a bar of 9% and 39% for predicting no change", "least_change_taken_as_resolved": "26%"}, "mean bond length": {"bar": "missed, with an error in a change of 2.7% among films, against a bar of 2% and 22% for predicting no change", "least_change_taken_as_resolved": "4%"}, "mean coordination number": {"bar": "missed, with an error in a change of 13% (15% among films), against a bar of 10% and 69% for predicting no change", "least_change_taken_as_resolved": "17%"}}}, "caution": "Some of these results are doubtful; see the notes after them.", "atoms_in_the_cell": {"B": 11, "N": 9, "O": 53, "Si": 25}, "density_g_per_cm3": 2.135, "youngs_modulus_gpa": 61.435, "mean_coordination": 3.667, "mean_bond_length_angstrom": 1.576, "formation_energy_ev_per_atom": -2.541, "bulk_modulus_gpa": 36.819, "shear_modulus_gpa": 25.139, "failures": [], "structure_from_the_learned_potential": {"cubic_cell_side_angstrom": 11.175, "positions_angstrom": {"B": [[5.961, 4.421, 3.127], [6.037, 9.209, 0.975], [2.156, 3.655, 0.796], [6.398, 10.116, 7.086], [11.104, 4.239, 2.229], [8.614, 4.607, 2.994], [7.237, 3.043, 1.657], [2.34, 1.35, 10.989], [0.169, 3.164, 8.807], [0.49, 1.775, 1.264], [3.766, 3.0, 10.028]], "N": [[7.884, 1.78, 1.973], [2.54, 9.032, 10.231], [9.802, 3.767, 2.579], [5.269, 3.39, 3.909], [7.37, 10.409, 7.844], [7.319, 4.163, 2.582], [9.734, 0.494, 8.757], [2.779, 2.728, 11.111], [7.642, 5.062, 7.157]], "O": [[0.48, 7.616, 9.166], [8.239, 8.186, 3.631], [4.776, 8.785, 1.285], [4.922, 2.272, 9.989], [10.486, 1.347, 1.663], [9.993, 10.017, 4.191], [7.614, 3.17, 5.236], [2.829, 0.574, 10.038], [6.611, 6.722, 4.982], [5.453, 1.439, 5.342], [6.466, 3.253, 0.572], [3.515, 3.921, 9.083], [5.441, 0.931, 2.656], [9.862, 4.585, 6.367], [0.61, 2.096, 8.065], [8.601, 2.419, 7.413], [2.55, 5.54, 7.259], [9.598, 9.001, 8.369], [2.744, 7.226, 2.369], [7.648, 10.691, 3.289], [6.406, 10.553, 0.989], [7.025, 8.321, 0.636], [2.598, 6.271, 9.74], [3.476, 8.027, 6.804], [5.407, 5.655, 2.967], [9.579, 6.381, 8.465], [3.601, 10.36, 8.048], [9.258, 9.432, 1.614], [5.106, 6.114, 7.714], [1.325, 0.948, 0.648], [6.327, 4.334, 9.321], [5.416, 9.766, 6.307], [5.503, 3.652, 6.821], [8.811, 5.683, 3.778], [0.907, 4.294, 8.993], [7.654, 2.038, 9.804], [2.933, 9.875, 2.882], [10.117, 3.097, 9.449], [4.113, 6.024, 5.253], [9.029, 7.119, 5.938], [0.993, 0.161, 3.985], [8.363, 10.107, 10.386], [10.908, 0.315, 6.282], [1.085, 10.667, 8.422], [4.704, 8.118, 3.765], [0.863, 3.205, 1.478], [2.567, 4.896, 1.069], [0.499, 5.443, 2.396], [3.243, 1.233, 3.855], [2.962, 10.276, 5.467], [1.074, 7.076, 0.427], [9.822, 1.457, 4.127], [9.417, 7.754, 10.707]], "Si": [[6.373, 2.956, 10.159], [3.801, 6.449, 6.783], [8.163, 6.927, 4.585], [6.869, 0.379, 2.17], [2.341, 5.02, 8.777], [6.004, 2.979, 5.444], [9.093, 5.927, 7.033], [6.103, 4.844, 7.793], [4.771, 1.729, 3.863], [8.709, 10.291, 8.806], [1.749, 7.623, 10.179], [10.72, 0.198, 4.695], [9.429, 2.056, 2.67], [0.03, 0.552, 7.87], [8.522, 8.896, 0.256], [2.548, 10.935, 4.054], [8.83, 9.588, 3.168], [3.75, 8.526, 2.507], [3.808, 9.602, 6.666], [8.478, 3.711, 6.5], [1.741, 6.23, 1.587], [9.008, 2.005, 8.92], [2.48, 10.327, 9.257], [10.079, 7.717, 9.216], [5.18, 6.655, 4.229]]}}, "structure_relaxed_by_dft": {"cubic_cell_side_angstrom": 11.177, "positions_angstrom": {"B": [[5.979, 4.426, 3.109], [6.035, 9.21, 0.968], [2.157, 3.648, 0.805], [6.408, 10.132, 7.081], [11.11, 4.231, 2.23], [8.619, 4.61, 2.987], [7.236, 3.036, 1.65], [2.354, 1.342, 11.0], [0.163, 3.174, 8.814], [0.501, 1.763, 1.279], [3.759, 2.997, 10.032]], "N": [[7.893, 1.778, 1.963], [2.53, 9.05, 10.268], [9.809, 3.765, 2.577], [5.285, 3.391, 3.895], [7.379, 10.483, 7.823], [7.333, 4.163, 2.564], [9.743, 0.498, 8.777], [2.787, 2.723, 11.126], [7.641, 5.064, 7.164]], "O": [[0.485, 7.639, 9.157], [8.244, 8.19, 3.634], [4.776, 8.786, 1.289], [4.911, 2.263, 9.968], [10.498, 1.337, 1.683], [9.991, 10.024, 4.194], [7.621, 3.173, 5.233], [2.838, 0.579, 10.034], [6.617, 6.732, 4.988], [5.455, 1.432, 5.333], [6.417, 3.223, 0.591], [3.499, 3.926, 9.091], [5.446, 0.938, 2.64], [9.864, 4.577, 6.384], [0.607, 2.103, 8.073], [8.586, 2.42, 7.432], [2.542, 5.532, 7.24], [9.584, 9.006, 8.36], [2.736, 7.229, 2.363], [7.637, 10.692, 3.286], [6.403, 10.553, 0.98], [7.029, 8.32, 0.637], [2.602, 6.29, 9.715], [3.471, 8.021, 6.792], [5.429, 5.666, 2.966], [9.591, 6.381, 8.471], [3.604, 10.345, 8.054], [9.254, 9.444, 1.611], [5.097, 6.104, 7.713], [1.338, 0.935, 0.661], [6.323, 4.327, 9.331], [5.426, 9.74, 6.317], [5.517, 3.642, 6.821], [8.815, 5.682, 3.784], [0.899, 4.309, 8.989], [7.653, 2.042, 9.83], [2.924, 9.875, 2.888], [10.114, 3.102, 9.463], [4.124, 6.019, 5.245], [9.035, 7.118, 5.947], [0.993, 0.165, 4.006], [8.34, 10.105, 10.371], [10.898, 0.309, 6.299], [1.092, 10.672, 8.429], [4.7, 8.123, 3.763], [0.87, 3.195, 1.486], [2.573, 4.89, 1.074], [0.501, 5.44, 2.394], [3.247, 1.231, 3.837], [2.978, 10.285, 5.468], [1.073, 7.052, 0.406], [9.826, 1.461, 4.142], [9.423, 7.764, 10.705]], "Si": [[6.357, 2.947, 10.174], [3.798, 6.441, 6.773], [8.173, 6.929, 4.588], [6.874, 0.382, 2.154], [2.336, 5.027, 8.769], [6.009, 2.973, 5.436], [9.095, 5.925, 7.043], [6.104, 4.838, 7.801], [4.778, 1.735, 3.85], [8.707, 10.304, 8.797], [1.753, 7.636, 10.175], [10.718, 0.2, 4.711], [9.433, 2.058, 2.68], [0.032, 0.555, 7.885], [8.523, 8.905, 0.25], [2.55, 10.943, 4.055], [8.826, 9.594, 3.17], [3.743, 8.529, 2.503], [3.813, 9.597, 6.668], [8.474, 3.707, 6.51], [1.737, 6.225, 1.581], [9.002, 2.007, 8.939], [2.485, 10.329, 9.27], [10.083, 7.727, 9.21], [5.191, 6.662, 4.225]]}}, "notes_on_the_results": {"known_limit": "Over the 6 cells of amorphous Si₆₇B₃₃ oxynitride with 14% N, 8 of the 74 B atoms have only two neighbours. The learned potential's fast quench often leaves such atoms, so boron's coordination here, and the properties that depend on it, needn't be a real glass's."}, "run_times": ["melt and quench on the learned potential PET-MAD-S 1.6 (with VASP's single points, to correct its pressure), 5 runs (98 to 103 atoms): 5,559 to 7,319 s each on 4 vCPUs (AMD EPYC).", "r²SCAN+rVV10 relaxation in VASP, 6 runs (98 to 103 atoms): 219 to 906 s each on 16 vCPUs (AMD EPYC, Intel Xeon).", "r²SCAN response to a field in VASP, 4 runs (98 to 103 atoms): 735 to 1,676 s each on 16 vCPUs (AMD EPYC, Intel Xeon).", "r²SCAN response to a field in VASP (again, by damped steps, as the Born charges had missed their sum rule), 4 runs (98 to 103 atoms): 1,002 to 2,026 s each on 16 vCPUs (AMD EPYC, Intel Xeon).", "r²SCAN+rVV10 force constants in VASP, 4 runs (98 to 103 atoms): 422 to 570 s each on 16 vCPUs (AMD EPYC, Intel Xeon).", "r²SCAN+rVV10 elastic constants in VASP, 5 runs (98 to 103 atoms): 632 to 798 s each on 16 vCPUs (AMD EPYC, Intel Xeon).", "HSE06 levels in VASP, 4 runs (98 to 103 atoms): 127 to 178 s each on 16 vCPUs (AMD EPYC, Intel Xeon).", "r²SCAN optical spectrum in VASP, 4 runs (98 to 103 atoms): 370 to 602 s each on 16 vCPUs (AMD EPYC, Intel Xeon).", "r²SCAN+rVV10 elastic constants in VASP, with no result: 705 s on 16 vCPUs (Intel Xeon).", "melt and quench on the learned potential PET-MAD-S 1.6 (98 atoms): 3,539 s on 4 vCPUs (Intel Xeon)."]}